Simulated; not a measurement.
{"formula": "Cu2GeSe3", "space_group": "Imm2", "property": "optical response and colour of a metal", "method": {"name": "r²SCAN", "program": "dft", "known_error": "In our tests on 21 metals, its reflectance near 633 nm missed the measured one by 4 percentage points in the median, but by 19 to 28 in copper, TiN and AuAl₂, and in an earlier test by 38 in VN."}, "notes": ["The spectrum is that of independent particles, without local fields or spin–orbit coupling. The free electrons' damping isn't calculated, but taken as 0.1 eV. The transitions between bands are smeared by 0.1 eV, and their lifetimes, which would smooth peaks and dips, are left out.", "A reflectance is a flat surface's at normal incidence, and the colour is that of its mirror reflection in daylight. They and ε are means over polarisations. The film is free-standing and has that mean ε, and the sunlight is AM1.5G. The sphere is far smaller than the wavelength, and a value for a range is a mean over photon energy. The dip is the lowest clear local minimum from 390 to 750 nm, and its place is only rough.", "r²SCAN puts the filled d bands of Cu too high, so any transitions from them begin too low, in a true metal by some tenths of an eV.", "The remaining notes are on the crystal's structure and ground state.", "r²SCAN puts Cu's and Ag's filled d levels too high, so such a compound's gap is typically 0.6 to 1.1 eV too narrow, and can close."], "caution": "Some of these results are doubtful; see the notes after them.", "values": {"unscreened_plasma_energy_of_free_electrons_eV": null, "polarisation_of_plasmon_and_onset": "none, as they are those of the mean ε", "lowest_plasmon_eV": null, "interband_onset_eV": null, "reflectance_percent": {"450 nm": 29, "550 nm": 29, "633 nm": 27, "650 nm": 27}, "permittivity_at_633_nm": {"ε1": 6.2, "ε2": 5.4}, "dip_in_reflectance": {"wavelength_nm": 610, "reflectance_percent": 26}, "interband_ε2": {"0.5 eV": 9.8, "0.75 eV": 9.9, "1 eV": 8.9, "1.25 eV": 8.2, "1.5 eV": 8.2, "2 eV": 5.0, "3 eV": 6.3, "5 eV": 8.3}, "colour_CIELAB": {"L*": 60, "a*": -3, "b*": -1, "C*": 4}, "sunlight_absorbed_by_an_opaque_piece_percent": 68, "daylight_through_a_10_nm_film_percent": 54, "width_of_hyperbolic_range_eV": 0.0, "absorption_of_a_small_sphere_in_water_um2_per_um3": {"400 to 700 nm": 10, "700 to 1350 nm": 6.1}, "mean_interband_ε2_from_800_to_2500_nm": 9.1}, "structure": {"cell": {"a": 3.986, "b": 11.728, "c": 5.537}, "sites": [["Cu", "4d", 0, 0.3327, 0], ["Ge", "2a", 0, 0, 0.0292], ["Se", "2b", 0, 0.5, 0.2548], ["Se", "4d", 0, 0.1698, 0.2629]], "relaxed_in": "r²SCAN", "starting_structure": "a calculated one from the Materials Project"}, "ground_state": {"method": "r²SCAN", "program": "dft", "energy_above_hull_meV_per_atom": 12, "magnetic_order": "none"}, "notes_on_the_results": {"notes": ["In this method it is a semimetal, whose few free carriers depend on how the Fermi level is smeared. Their plasma energy comes out about 1.2 eV (1.6 along a, 0.8 along b and 0.9 along c), which is too rough to count as a value, and the plasmon gets none either.", "Up to 8 eV, the mean ε₂ of the transitions between bands has local peaks of 11 at 0.6 eV, 9.2 at 4.2 eV, 8.8 at 4.8 eV and 8.8 at 6.9 eV. It is already over 1 at 0.3 eV, the lowest energy that is looked at, so no onset is given.", "At 633 nm, depending on the polarisation, it reflects 27% along a, 29% along b and 24% along c, a contrast of 5 points.", "Between 0.5 and 5 eV, a small sphere of it in water absorbs with its most prominent peak at 1.88 eV, where its cross-section for each volume is 9.8 μm² per μm³ and ε is 4.8 + 7.1i for the polarisation that absorbs most. By 5 eV that cross-section has risen further, to 47. The sphere's plasmon needs ε₁ near −3.5 and a small ε₂.", "From 7.00 eV to 7.35 eV, ε₁ is negative for one polarisation and positive for another, and that is the widest of several such stretches. But to count as hyperbolic it has to be larger in size than ε₂ in both, and no such range is 0.05 eV wide. Within that stretch it comes nearest at 7.16 eV, where ε is −0.87 + 7.4i along a, 0.83 + 7.3i along b and −1.5 + 7.9i along c."]}, "run_times": {"this_property": ["r²SCAN single point with independent-particle optics (6 atoms, 480 k-points, 38 empty bands): 27 min on 4 vCPUs (AMD EPYC)."]}}